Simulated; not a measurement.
{"series": "Selective deposition: a layer of each inhibitor on Si₀.₅Ge₀.₅(100), with OH on each dimer's Si and H on its Ge, on alternate sides of the row", "what_changes": "the inhibitor", "about": "These values are gathered from the members' own records, and the series may have further members that aren't given here. A pair of members is compared in the methods that have both. The methods disagree on it if two put it in opposite orders, each by more than any stated margin, and it's otherwise too close to tell if one is within that margin. Signs are counted likewise. A percentage is null where the mean size is within the margin. Agreement between methods doesn't show that they're right.", "quantities": [{"quantity": "the energy of adding the first molecule, in eV", "methods_and_checks": ["Plane-wave PAW DFT on slabs in the DFT code, with no zero-point terms. Learned potentials proposed the packings, r²SCAN+rVV10 relaxed them, and any other method is a single point on those. Each energy is that of its own equation, and the full layer is by our own criterion. A lower packing may exist. This method's transition states missed our check against measurements: r²SCAN+rVV10 put 18 of 19, mostly of small molecules on silicon and metals, lower against the gas than experiments do, and was off by 0.38 eV on average (76% of their mean size, or 3.7 decades in a rate at 250 °C), and rev-vdW-DF2 by 0.30 eV (59%). A second check judged r²SCAN+rVV10's mean errors by pass marks that we fixed beforehand. Its measurements are mostly of small molecules, and its desorptions mostly of weakly bound ones, near 200 K. The 55 free-energy barriers to desorption from metals were 22% off, mostly too high, which passes, but is no better than guessing one value for all (rev-vdW-DF2 was 30% off, mostly too low, and misses). Without Au and Ag r²SCAN+rVV10's error is 32%, which would miss. The 31 on bare oxides and graphite were 18% off, which passes (rev-vdW-DF2 was 29% off, and misses). The 20 prefactors of desorption were 1.5 decades off, mostly too high, which only just passes, but is no better than guessing one value for all. The 16 free-energy barriers to a first reaction on metals were 26% off, mostly too low, which misses (rev-vdW-DF2 was 26% off, mostly too low, and misses). The 14 free-energy barriers to a layer's decomposition on metals were 51% off, mostly too high, which misses, and is no better than guessing one value for all (rev-vdW-DF2 was 50% off, and misses). The worst was four times too high, in a perfect layer that left its fragments no free site, and 3 more layers gave no value. The 10 chances that a precursor reacts at a collision were 4.2 decades off, too high in 8, which misses, and is no better than guessing one value for all (rev-vdW-DF2 was 4.0 decades off, too high in 8, and misses). About half of those references are our estimates from the dose that saturates a face, whereas the calculation is for its best site. The 12 chances that H₂ or CH₄ reacts at a collision with a metal were 1.6 decades off, too high in 12, which passes (rev-vdW-DF2 was 1.0 decades off, too high in 10, and passes). The 43 full layers' densities were 27% off, which misses. On metals the outcome was right for 42 of 43 molecules that react on heating, and 18 of 27 that leave whole, which misses. Another 5 of its slowest cases hadn't ended. No rate was checked for a precursor of Mo, Ru or Hf, on a native oxide, or for any precursor on a layer. These are calculated steps on ideal slabs, and no forecast of whether or where a film grows, even where the methods agree. A rule that we built on such steps called 22 of 50 published cases of selective deposition rightly (44%), where always saying “no selectivity” gets 25."], "members": [{"member": "BuSH [butanethiol]", "note": "BuSH → C₄H₉S* + H*, up to 1.6 per nm². Each opens a bond of the face's. Its own record lists a doubt.", "r²SCAN+rVV10": -0.94, "rev-vdW-DF2": -0.81, "optB88-vdW": -0.99, "HSE06-D3(BJ)": -0.98, "ωB97M-V": -1.07}, {"member": "SiMe₃(NMe₂) [(dimethylamino)trimethylsilane]", "note": "SiMe₃(NMe₂) + H* → SiC₃H₉* + C₂H₇N, up to 3.3 per nm².", "r²SCAN+rVV10": -1.09, "rev-vdW-DF2": -0.98, "optB88-vdW": -1.1, "HSE06-D3(BJ)": -1.16, "ωB97M-V": -1.12}, {"member": "aniline", "note": "aniline → C₆H₆N* + H*, up to 3.3 per nm². Each opens a bond of the face's. Its own record lists a doubt.", "r²SCAN+rVV10": -0.92, "rev-vdW-DF2": -0.77, "optB88-vdW": -0.96, "HSE06-D3(BJ)": -0.93, "ωB97M-V": -1.08}], "agreement": {"margin": 0.03, "all methods": {"on_each_member's_sign": {"agree": 3, "disagree": 0}, "on_each_pair's_order": {"agree": 2, "disagree": 0, "too_close_to_tell": 1}}, "rev-vdW-DF2 against r²SCAN+rVV10": {"on_each_member's_sign": {"agree": 3, "disagree": 0}, "on_each_pair's_order": {"agree": 2, "disagree": 0, "too_close_to_tell": 1}, "mean_difference": 0.13, "mean_absolute_difference_as_percent_of_the_mean_size": 13.2, "mean_absolute_difference_in_changes_between_members_as_percent_of_their_mean_size": 23.5}, "optB88-vdW against r²SCAN+rVV10": {"on_each_member's_sign": {"agree": 3, "disagree": 0}, "on_each_pair's_order": {"agree": 2, "disagree": 0, "too_close_to_tell": 1}, "mean_difference": -0.0333, "mean_absolute_difference_as_percent_of_the_mean_size": 3.4, "mean_absolute_difference_in_changes_between_members_as_percent_of_their_mean_size": 23.5}, "HSE06-D3(BJ) against r²SCAN+rVV10": {"on_each_member's_sign": {"agree": 3, "disagree": 0}, "on_each_pair's_order": {"agree": 2, "disagree": 0, "too_close_to_tell": 1}, "mean_difference": -0.04, "mean_absolute_difference_as_percent_of_the_mean_size": 4.1, "mean_absolute_difference_in_changes_between_members_as_percent_of_their_mean_size": 35.3}, "ωB97M-V against r²SCAN+rVV10": {"on_each_member's_sign": {"agree": 3, "disagree": 0}, "on_each_pair's_order": {"agree": 2, "disagree": 0, "too_close_to_tell": 1}, "mean_difference": -0.107, "mean_absolute_difference_as_percent_of_the_mean_size": 10.8, "mean_absolute_difference_in_changes_between_members_as_percent_of_their_mean_size": 76.5}}}, {"quantity": "the mean energy of adding a molecule, up to the full layer, in eV", "methods_and_checks": ["Plane-wave PAW DFT on slabs in the DFT code, with no zero-point terms. Learned potentials proposed the packings, r²SCAN+rVV10 relaxed them, and any other method is a single point on those. Each energy is that of its own equation, and the full layer is by our own criterion. A lower packing may exist. This method's transition states missed our check against measurements: r²SCAN+rVV10 put 18 of 19, mostly of small molecules on silicon and metals, lower against the gas than experiments do, and was off by 0.38 eV on average (76% of their mean size, or 3.7 decades in a rate at 250 °C), and rev-vdW-DF2 by 0.30 eV (59%). A second check judged r²SCAN+rVV10's mean errors by pass marks that we fixed beforehand. Its measurements are mostly of small molecules, and its desorptions mostly of weakly bound ones, near 200 K. The 55 free-energy barriers to desorption from metals were 22% off, mostly too high, which passes, but is no better than guessing one value for all (rev-vdW-DF2 was 30% off, mostly too low, and misses). Without Au and Ag r²SCAN+rVV10's error is 32%, which would miss. The 31 on bare oxides and graphite were 18% off, which passes (rev-vdW-DF2 was 29% off, and misses). The 20 prefactors of desorption were 1.5 decades off, mostly too high, which only just passes, but is no better than guessing one value for all. The 16 free-energy barriers to a first reaction on metals were 26% off, mostly too low, which misses (rev-vdW-DF2 was 26% off, mostly too low, and misses). The 14 free-energy barriers to a layer's decomposition on metals were 51% off, mostly too high, which misses, and is no better than guessing one value for all (rev-vdW-DF2 was 50% off, and misses). The worst was four times too high, in a perfect layer that left its fragments no free site, and 3 more layers gave no value. The 10 chances that a precursor reacts at a collision were 4.2 decades off, too high in 8, which misses, and is no better than guessing one value for all (rev-vdW-DF2 was 4.0 decades off, too high in 8, and misses). About half of those references are our estimates from the dose that saturates a face, whereas the calculation is for its best site. The 12 chances that H₂ or CH₄ reacts at a collision with a metal were 1.6 decades off, too high in 12, which passes (rev-vdW-DF2 was 1.0 decades off, too high in 10, and passes). The 43 full layers' densities were 27% off, which misses. On metals the outcome was right for 42 of 43 molecules that react on heating, and 18 of 27 that leave whole, which misses. Another 5 of its slowest cases hadn't ended. No rate was checked for a precursor of Mo, Ru or Hf, on a native oxide, or for any precursor on a layer. These are calculated steps on ideal slabs, and no forecast of whether or where a film grows, even where the methods agree. A rule that we built on such steps called 22 of 50 published cases of selective deposition rightly (44%), where always saying “no selectivity” gets 25."], "members": [{"member": "BuSH [butanethiol]", "note": "BuSH → C₄H₉S* + H*, up to 1.6 per nm². Each opens a bond of the face's. Its own record lists a doubt.", "r²SCAN+rVV10": -0.96, "rev-vdW-DF2": -0.83, "optB88-vdW": -1.03, "HSE06-D3(BJ)": -1.01, "ωB97M-V": -1.1}, {"member": "SiMe₃(NMe₂) [(dimethylamino)trimethylsilane]", "note": "SiMe₃(NMe₂) + H* → SiC₃H₉* + C₂H₇N, up to 3.3 per nm².", "r²SCAN+rVV10": -0.99, "rev-vdW-DF2": -0.9, "optB88-vdW": -1.06, "HSE06-D3(BJ)": -1.08, "ωB97M-V": -1.09}, {"member": "aniline", "note": "aniline → C₆H₆N* + H*, up to 3.3 per nm². Each opens a bond of the face's. Its own record lists a doubt.", "r²SCAN+rVV10": -0.63, "rev-vdW-DF2": -0.47, "optB88-vdW": -0.69, "HSE06-D3(BJ)": -0.66, "ωB97M-V": -0.81}], "agreement": {"margin": 0.03, "all methods": {"on_each_member's_sign": {"agree": 3, "disagree": 0}, "on_each_pair's_order": {"agree": 2, "disagree": 0, "too_close_to_tell": 1}}, "rev-vdW-DF2 against r²SCAN+rVV10": {"on_each_member's_sign": {"agree": 3, "disagree": 0}, "on_each_pair's_order": {"agree": 2, "disagree": 0, "too_close_to_tell": 1}, "mean_difference": 0.127, "mean_absolute_difference_as_percent_of_the_mean_size": 14.7, "mean_absolute_difference_in_changes_between_members_as_percent_of_their_mean_size": 19.4}, "optB88-vdW against r²SCAN+rVV10": {"on_each_member's_sign": {"agree": 3, "disagree": 0}, "on_each_pair's_order": {"agree": 2, "disagree": 0, "too_close_to_tell": 1}, "mean_difference": -0.0667, "mean_absolute_difference_as_percent_of_the_mean_size": 7.8, "mean_absolute_difference_in_changes_between_members_as_percent_of_their_mean_size": 2.8}, "HSE06-D3(BJ) against r²SCAN+rVV10": {"on_each_member's_sign": {"agree": 3, "disagree": 0}, "on_each_pair's_order": {"agree": 2, "disagree": 0, "too_close_to_tell": 1}, "mean_difference": -0.0567, "mean_absolute_difference_as_percent_of_the_mean_size": 6.6, "mean_absolute_difference_in_changes_between_members_as_percent_of_their_mean_size": 16.7}, "ωB97M-V against r²SCAN+rVV10": {"on_each_member's_sign": {"agree": 3, "disagree": 0}, "on_each_pair's_order": {"agree": 2, "disagree": 0, "too_close_to_tell": 1}, "mean_difference": -0.14, "mean_absolute_difference_as_percent_of_the_mean_size": 16.3, "mean_absolute_difference_in_changes_between_members_as_percent_of_their_mean_size": 22.2}}}]}